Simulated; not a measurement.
{"formula": "Cu2GaAlSe2S2", "space_group": "C2", "property": "refractive index and optical absorption", "method": {"name": "r²SCAN by independent particles, moved to HSE06's gap, without excitons, local fields, phonons or spin–orbit coupling", "program": "dft", "known_error": "In our tests on 54 crystals with direct gaps over 1.2 eV, it missed the refractive index measured below the gap by 3% on average, while Abbe numbers were about a quarter too high, and absorption near the edge was often only half the measured."}, "notes": ["The onsets share the error of HSE06's gap. In our tests on 80 compounds of Cu or Ag, HSE06 missed the measured gap by 0.35 eV on average, and was usually too narrow.", "The remaining notes are on the crystal's structure and ground state.", "r²SCAN puts Cu's and Ag's filled d levels too high, so such a compound's gap is typically 0.6 to 1.1 eV too narrow, and can close."], "structure": {"cell": {"a": 7.705, "b": 10.789, "c": 5.462, "beta": 135.11}, "sites": [["Cu", "2a", 0, 0, 0], ["Cu", "2b", 0, 0.2796, 0.5], ["Ga", "2a", 0, 0.5131, 0], ["Al", "2b", 0, 0.7712, 0.5], ["Se", "4c", 0.2441, 0.1417, 0.9971], ["S", "4c", 0.249, 0.8898, 0.5073]], "relaxed_in": "r²SCAN", "starting_structure": "a calculated one from the Materials Project"}, "values": {"refractive_index_at_long_wavelengths": 2.57, "electronic_permittivity": 6.61, "refractive_index_at_589_nm": 2.81, "refractive_index_at_589_nm_by_polarisation": {"at 9° from c": 2.78, "nearly perpendicular to the bc plane": 2.81, "along b": 2.82}, "birefringence_at_long_wavelengths": 0.011, "birefringence_at_589_nm": 0.037, "abbe_number": null, "onset_of_direct_absorption_at_1_per_μm_eV": 2.28, "onset_above_band_gap_eV": 0.1, "onset_of_direct_absorption_at_10_per_μm_eV": 3.19, "direct_absorption_at_589_nm_per_μm": 0, "efficiency_of_an_ideal_solar_cell_0.5_μm_thick_by_direct_absorption_percent": 16.3}, "ground_state": {"method": "r²SCAN", "program": "dft", "energy_above_hull_meV_per_atom": 30, "magnetic_order": "none"}, "notes_on_the_results": {"notes": ["Every transition is moved up by 0.84 eV, which makes the least direct gap 2.18 eV, as in HSE06. That is also its band gap.", "The transition across r²SCAN's least direct gap, at Γ, is allowed: its Kane energy 2|p|²/m is 1.56 eV, as a mean over polarisations. Another strong transition lies only 0.08 eV higher, and isn't counted.", "Some polarisation reaches 1 per μm at 2.20 eV, and at 2.39 eV all of them do, a spread of 0.19 eV. The first polarisation lies along b and the last at 10° from c, 90° apart.", "Up to 9 eV, the mean ε₂, smoothed, has peaks of 5.2 at 3.5 eV, 7.3 at 5.4 eV and 9.9 at 8.0 eV.", "The mean index rises by 0.1957 from 656 to 486 nm, for an Abbe number of 9.2, which doesn't count, since the crystal absorbs at or near those wavelengths.", "Sunlight (AM1.5G) offers 11.0 mA/cm² above the band gap of 2.18 eV, of which a film 500 nm thick on a mirror, with no reflection at its front, absorbs 9.5. With only the radiative loss of a perfect absorber with that gap, a film's efficiency would be 16.3%."]}, "run_times": {"this_property": ["HSE06 single point with band energies (8 atoms, 112 k-points, bands at 3 k-points): 2.2 min on 16 vCPUs (Intel Xeon).", "r²SCAN single point with independent-particle optics, 2 runs (8 atoms, 96 k-points): 17 s (1 k-point for the optics, 12 empty bands) and 4.2 min (32 empty bands) on 4 vCPUs (AMD EPYC).", "Together these used 52 vCPU-minutes."]}}